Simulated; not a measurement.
{"formula": "Ti3AlC2", "space_group": "P6_3/mmc", "property": "relaxed structure and ground state", "method": {"name": "OFR2", "program": "VASP 6.6.1", "in_general": "The crystal is relaxed with density functional theory in VASP, a plane-wave PAW code, using OFR2, a meta-GGA functional that takes the density's Laplacian in place of the orbitals' kinetic energy, with spin. DFT starts from a learned potential's guess (PET-MAD or PET-OMat) where that lies near the starting structure, and from the starting structure too where the guess goes far. A few collinear magnetic orders are tried wherever a moment survives, and the relaxation keeps the starting symmetry unless such an order lowers it. All this is at 0 K, for perfectly ordered crystals, without zero-point energy, spin–orbit coupling, a Hubbard U or long-range dispersion forces. VASP gives the energies, forces and stresses, and our own optimiser moves the atoms and the cell, with the stress corrected for the finite cutoff. In our tests 14 of 17 magnets with up to four atoms gave a result, for 4 to 38 core-hours each, and most larger ones hadn't after three hours on 16 CPUs. Its stress missed its energy's slope by enough to move the volumes of elemental H, Mn and Fe by 4 to 5%, and its forces on Zr were noisy by up to 0.08 eV/Å. Two elements that it doesn't take here converged in it to energies that seem too low by over 0.1 eV per atom, and a compound could do the same.", "caveats": ["In our tests this functional took one or more elements, which it isn't run on, to energies that seem too low by over 0.1 eV per atom. A compound could do the same."]}, "structure": {"cell": {"a": 3.062, "c": 18.557}, "sites": [["Ti", "2a", 0, 0, 0], ["Ti", "4f", "1/3", "2/3", 0.1275], ["Al", "2b", 0, 0, 0.25], ["C", "4f", "1/3", "2/3", 0.5695]], "relaxed_in": "OFR2", "starting_structure": "a calculated one from the Materials Project", "before_relaxation": {"space_group": "P6_3/mmc", "cell": {"a": 3.072, "c": 18.624}, "sites": [["Ti", "2a", 0, 0, 0], ["Ti", "4f", "1/3", "2/3", 0.1274], ["Al", "2b", 0, 0, 0.25], ["C", "4f", "1/3", "2/3", 0.5695]]}}, "values": {"volume_Å3_per_atom": 12.56, "density_g_per_cm3": 4.29, "formation_energy_eV_per_atom": -0.901, "band_gap_eV": 0.0, "magnetic_order": "none"}, "notes_on_the_results": {"notes": ["Relaxed Ti₃AlC₂: space group P6_3/mmc, 12 atoms in the primitive cell, 12.56 Å³ per atom, 4.29 g/cm³", "Neighbours: Ti1 has 6 C at 2.19 Å and 12 Ti (6 at 2.95 and 6 at 3.06 Å) [TiC₆ octahedron]. Ti2 has 3 C at 2.07 Å, 3 Al at 2.88 Å and 9 Ti (3 at 2.95 and 6 at 3.06 Å). Al has 6 Ti at 2.88 Å and 6 Al at 3.06 Å [anticuboctahedron]. C has 6 Ti (3 at 2.07 and 3 at 2.19 Å) [CTi₆ octahedron, angles 88 to 95°].", "Formation energy: −0.901 eV per atom, from hcp Ti (space group P6_3/mmc), fcc Al (space group Fm-3m) and graphite (space group P6_3/mmc).", "Magnetism: no moments. No lower state came from starting with parallel spins.", "Band gap (OFR2): none, so it is a metal. Its electrons could fill whole bands, but these overlap the next by at least 1.76 eV. The density of states at the Fermi level, averaged over about 0.1 eV, is 0.28 per eV per atom."]}, "run_times": {"this_calculation": ["VASP, OFR2 single point, 3 runs (12 atoms, light settings): from 3.1 min (200 k-points) to 6.7 min (200 k-points, spin-polarised) on 4 vCPUs, summing to 14 min.", "VASP, OFR2 single point (12 atoms, 507 k-points): 8.2 min on 16 vCPUs (Intel Xeon).", "The learned potential PET-OMat, finite-difference Hessian to precondition DFT's relaxation (12 atoms): 12 s on 4 vCPUs (AMD EPYC).", "VASP, OFR2 relaxation (12 atoms, 200 k-points, 3 steps): 9.9 min on 16 vCPUs (AMD EPYC).", "VASP, OFR2 single point with band energies (12 atoms, 507 k-points, bands at 90 k-points): 4.7 min on 16 vCPUs (AMD EPYC).", "Together these used 7.0 vCPU-hours."]}}